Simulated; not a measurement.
{"material": "amorphous SiO₂/largely crystalline HfO₂ with an oxide layer of 75% Ac and 25% Sr", "family": "dipole layers between amorphous silica and largely crystalline hafnia", "design": {"dopant": "Ac", "codopant": "Sr", "share": 25}, "added_cations_1e14_per_cm2": {"Ac": 5.44, "Sr": 1.81}, "method": "Learned potentials made this structure. NEP89 quenched the two films, and PET-MAD relaxed them, and then, with every mass set to 25 u, melted the middle of the stack at 5000 K, held it at 3200 K for 4.5 ps, cooled it to 1400 K in 9 ps and then to 100 K, and relaxed it. r²SCAN at 500 eV (PAW, Γ point, dipole correction) then relaxed it for up to 12 steps, towards 0.12 eV/Å. Atoms tagged 0 stayed where the potentials put them, and those tagged 2 moved as one body. The undoped stacks' and crystalline oxides' values were calculated beforehand in the DFT code, with the same PAW files. A threshold shift is the vacuum step of a blank, which is the same stack with a layer of HfO₂, less this stack's.", "check_against_measurements": "This method missed its check: for six elements, differences between mean shifts were 0.32 V off, where 0.25 was allowed and predicting no change gives 0.44. That supports a large change's direction, and not its size. The other quantities are unchecked. No measured shift was compared for Ac. Measured with Sr alone, in other stacks: the most negative of five caps of unknown dose (Kirsch et al., Applied Physics Letters, 2008), whose shifts were 0.25 to 0.6 V in size (Sivasubramani et al., VLSI Symposium 2007).", "limits": "There is no silicon channel, gate metal or fixed charge, and the layer was put at the interface by hand. The potentials have no explicit long-range electrostatics. PET-MAD's energies favour large dipoles more than r²SCAN's do, so it probably exaggerates differences between layers. The slab's free faces can set its gap. The melt's height is fixed by an assumed volume for each oxide, which the added thickness mostly repeats.", "note": "This is one small glass. Its step scatters from glass to glass by 0.6 to 1.2 V, depending on the layer, so only the mean of many is a prediction. A state's shares are as the DFT code divides it among the atoms, and another division would give other shares.", "zero_of_the_shifts": "The blank only adds HfO₂ to HfO₂, which should shift nothing, yet its vacuum step lies 0.26 ± 0.05 V from that of the stack with no layer, for an unknown cause. So the zero of these shifts is unsure by about that much, and those from the blank were mostly more negative than the measured ones.", "threshold_shift_of_all_cells_V": {"mean": -0.721, "standard_error": 0.079, "cells": 128, "mean_from_the_stack_with_no_layer": -0.456}, "r2SCAN": {"vacuum_step_hafnia_less_silica_eV": -0.619, "slab_gap_eV": 3.837, "highest_filled_state_shares": {"O": 0.93, "Si": 0.0, "Hf": 0.05, "Sr": 0.0, "Ac": 0.01}, "lowest_empty_state_shares": {"O": 0.63, "Si": 0.06, "Hf": 0.08, "Sr": 0.01, "Ac": 0.21}, "threshold_shift_V": -0.969, "largest_force_left_eV_per_angstrom": 0.466, "dopants": {"Ac": {"effective_coordination_number": 5.71, "oxygen_bond_angstrom": 2.563, "share_of_its_oxygens_on_Si": 0.53, "share_of_its_oxygens_on_Hf": 0.6}, "Sr": {"effective_coordination_number": 6.08, "oxygen_bond_angstrom": 2.529, "share_of_its_oxygens_on_Si": 0.38, "share_of_its_oxygens_on_Hf": 0.77}}, "Si_O_Si_bridges": 40, "oxygens_on_one_Si": 16, "O_O_bonds": 0}, "structure_from_the_learned_potentials": {"cell_angstrom": [10.5, 10.5, 30.0], "elements": "O Si O O Si O O O O O O O Si Si O O Si Si O O Si O O O O O O Si Si O Si Si O Si Si Si O Si O O O Si Si O O O O O Si Si O O Si Si O O O O O O Si O O O O Si O O O O Si O O O O Hf O O Hf O O O O O O O Hf O O O O O O Hf O O O O Hf O O O Hf Hf O O Hf Hf O O O O O O O O Hf O Hf O Hf Hf O Hf O Hf O Hf O Hf Hf O Hf O O Hf O Hf Hf O O Hf O Hf O O O O Sr O O O Ac Sr O O Ac O Ac Ac O Ac Ac", "tags": "1110101000100111000001001001111110110001010111110001001000010100101100101222221122111122212121221122121111222111111212221222212121112121222112111111111111111111111", "positions_angstrom": [[2.378, 4.632, 10.547], [1.702, 7.422, 11.921], [9.877, 0.433, 11.518], [10.174, 3.996, 5.382], [2.278, 9.916, 17.041], [6.128, 1.006, 5.86], [4.95, 4.614, 10.354], [4.032, 7.667, 8.483], [0.287, 7.834, 7.698], [8.171, 8.088, 8.047], [7.377, 0.969, 12.601], [9.475, 1.37, 5.773], [5.433, 10.312, 6.754], [3.606, 3.963, 9.677], [10.066, 8.644, 9.982], [8.367, 9.139, 11.8], [9.619, 8.668, 8.447], [2.504, 10.096, 7.016], [2.319, 4.42, 5.76], [2.261, 8.677, 6.213], [0.765, 8.012, 6.153], [6.746, 6.771, 10.072], [1.303, 0.606, 6.643], [10.314, 9.224, 5.542], [9.48, 7.98, 15.061], [5.412, 8.695, 6.436], [7.575, 3.194, 5.684], [5.333, 3.757, 15.294], [4.22, 1.152, 10.811], [5.681, 1.628, 10.33], [0.285, 7.617, 15.939], [8.207, 0.31, 11.43], [10.264, 4.162, 9.962], [4.936, 7.294, 7.179], [6.078, 5.621, 11.104], [0.804, 4.735, 11.047], [6.409, 2.52, 7.986], [6.594, 1.3, 9.047], [6.242, 6.45, 7.626], [3.349, 2.36, 10.047], [8.523, 5.543, 8.606], [10.014, 9.294, 11.446], [10.264, 0.127, 6.427], [7.923, 0.81, 9.894], [0.684, 3.854, 12.376], [2.552, 6.893, 13.162], [0.991, 6.178, 15.636], [0.617, 6.311, 11.364], [9.132, 2.937, 6.09], [0.816, 5.0, 6.014], [6.099, 10.469, 8.237], [2.573, 7.956, 10.643], [6.217, 2.586, 6.361], [9.75, 4.507, 8.479], [0.66, 8.654, 12.355], [9.269, 3.171, 7.694], [0.504, 5.069, 7.612], [4.152, 6.164, 6.302], [0.719, 6.55, 5.45], [4.118, 10.039, 10.453], [3.755, 4.588, 6.533], [5.497, 6.483, 12.326], [2.544, 9.824, 8.608], [3.454, 4.271, 8.097], [1.619, 8.685, 16.143], [7.463, 6.754, 8.619], [7.368, 4.853, 11.708], [1.203, 0.62, 17.48], [3.888, 0.28, 6.613], [4.923, 3.544, 6.034], [3.387, 8.819, 9.555], [9.679, 10.195, 7.89], [3.131, 9.413, 18.341], [2.782, 2.48, 22.598], [0.056, 2.472, 22.793], [4.186, 7.722, 23.088], [2.814, 0.723, 24.549], [8.066, 0.724, 24.55], [2.324, 2.325, 16.656], [0.904, 3.565, 17.375], [0.05, 5.969, 22.797], [8.06, 4.223, 24.564], [9.014, 4.516, 17.176], [8.664, 6.204, 19.038], [4.508, 4.935, 14.58], [0.837, 2.823, 19.861], [9.433, 4.219, 23.089], [2.81, 4.221, 24.559], [0.375, 0.717, 24.608], [6.72, 0.549, 20.456], [2.773, 5.966, 22.601], [6.186, 4.082, 16.658], [8.023, 5.966, 22.603], [7.488, 6.117, 20.628], [8.033, 2.482, 22.603], [0.056, 9.467, 22.789], [1.575, 3.186, 14.961], [1.524, 8.094, 20.192], [1.524, 2.471, 24.181], [8.063, 7.72, 24.554], [9.007, 2.185, 18.616], [5.621, 7.726, 24.618], [10.345, 4.32, 15.591], [7.79, 9.364, 20.363], [6.542, 2.688, 18.845], [5.949, 5.294, 19.696], [4.186, 4.223, 23.088], [6.775, 2.475, 24.185], [5.302, 9.471, 22.796], [9.246, 0.888, 20.933], [4.003, 0.738, 20.851], [8.81, 4.113, 20.702], [6.632, 7.824, 20.753], [3.495, 2.482, 18.424], [9.164, 7.705, 21.032], [0.371, 7.72, 24.613], [5.018, 4.027, 18.535], [5.626, 0.723, 24.611], [9.438, 7.718, 23.085], [5.619, 4.223, 24.617], [2.928, 9.472, 20.5], [4.192, 0.725, 23.084], [2.811, 7.72, 24.556], [6.77, 5.972, 24.188], [5.307, 2.476, 22.796], [7.776, 2.235, 20.464], [5.299, 5.974, 22.802], [10.481, 0.834, 19.283], [2.78, 9.47, 22.6], [10.065, 4.23, 18.94], [10.319, 7.538, 19.419], [9.02, 5.172, 14.337], [1.522, 9.467, 24.181], [9.63, 9.53, 19.188], [8.032, 9.47, 22.601], [7.85, 2.673, 16.895], [0.368, 4.218, 24.615], [9.443, 0.719, 23.083], [6.773, 9.472, 24.183], [1.529, 0.472, 20.421], [6.727, 1.1, 16.393], [1.519, 5.967, 24.185], [3.886, 3.934, 20.625], [2.701, 2.29, 20.446], [3.989, 5.491, 17.637], [9.158, 2.605, 15.423], [0.766, 5.704, 19.402], [4.157, 2.657, 15.614], [8.56, 3.21, 12.931], [10.152, 7.614, 17.425], [3.261, 0.311, 16.11], [4.07, 7.928, 20.985], [2.954, 3.624, 13.089], [5.405, 0.382, 18.382], [4.011, 1.404, 12.404], [6.111, 7.617, 15.177], [7.652, 7.358, 17.037], [7.051, 9.06, 18.439], [3.752, 6.975, 15.27], [7.709, 6.91, 13.345], [6.307, 3.029, 14.243], [5.659, 0.746, 14.326], [3.057, 6.139, 19.933]]}, "structure_after_r2SCAN": {"cell_angstrom": [10.5, 10.5, 30.0], "elements": "O Si O O Si O O O O O O O Si Si O O Si Si O O Si O O O O O O Si Si O Si Si O Si Si Si O Si O O O Si Si O O O O O Si Si O O Si Si O O O O O O Si O O O O Si O O O O Si O O O O Hf O O Hf O O O O O O O Hf O O O O O O Hf O O O O Hf O O O Hf Hf O O Hf Hf O O O O O O O O Hf O Hf O Hf Hf O Hf O Hf O Hf O Hf Hf O Hf O O Hf O Hf Hf O O Hf O Hf O O O O Sr O O O Ac Sr O O Ac O Ac Ac O Ac Ac", "tags": "1110101000100111000001001001111110110001010111110001001000010100101100101222221122111122212121221122121111222111111212221222212121112121222112111111111111111111111", "positions_angstrom": [[2.326, 4.638, 10.46], [1.624, 7.356, 11.812], [9.894, 0.435, 11.522], [10.174, 3.996, 5.382], [2.166, 10.432, 16.823], [6.128, 1.006, 5.86], [4.877, 4.687, 10.362], [4.032, 7.667, 8.483], [0.287, 7.834, 7.698], [8.171, 8.088, 8.047], [7.403, 1.09, 12.604], [9.475, 1.37, 5.773], [5.433, 10.312, 6.754], [3.583, 3.97, 9.661], [10.037, 8.663, 9.983], [8.318, 9.194, 11.779], [9.619, 8.668, 8.447], [2.504, 10.096, 7.016], [2.319, 4.42, 5.76], [2.261, 8.677, 6.213], [0.765, 8.012, 6.153], [6.789, 6.806, 10.063], [1.303, 0.606, 6.643], [10.314, 9.224, 5.542], [9.424, 8.546, 14.838], [5.412, 8.695, 6.436], [7.575, 3.194, 5.684], [5.423, 4.14, 15.201], [4.212, 1.202, 10.831], [5.68, 1.628, 10.32], [0.225, 8.194, 15.713], [8.218, 0.387, 11.447], [10.207, 4.087, 9.949], [4.936, 7.294, 7.179], [5.936, 5.783, 11.078], [0.764, 4.72, 10.982], [6.409, 2.52, 7.986], [6.594, 1.3, 9.047], [6.242, 6.45, 7.626], [3.36, 2.368, 9.987], [8.523, 5.543, 8.606], [9.981, 9.303, 11.455], [10.264, 0.127, 6.427], [7.94, 0.86, 9.889], [0.688, 3.913, 12.346], [2.435, 6.653, 13.001], [0.898, 6.721, 15.519], [0.538, 6.316, 11.149], [9.132, 2.937, 6.09], [0.816, 5.0, 6.014], [6.099, 10.469, 8.237], [2.55, 7.958, 10.611], [6.217, 2.586, 6.361], [9.75, 4.507, 8.479], [0.642, 8.606, 12.312], [9.269, 3.171, 7.694], [0.504, 5.069, 7.612], [4.152, 6.164, 6.302], [0.719, 6.55, 5.45], [4.083, 10.078, 10.47], [3.755, 4.588, 6.533], [5.289, 6.849, 12.066], [2.544, 9.824, 8.608], [3.454, 4.271, 8.097], [1.61, 9.234, 15.803], [7.463, 6.754, 8.619], [7.093, 5.006, 11.878], [1.053, 1.093, 17.277], [3.888, 0.28, 6.613], [4.923, 3.544, 6.034], [3.392, 8.834, 9.569], [9.679, 10.195, 7.89], [2.954, 9.908, 18.15], [2.539, 2.995, 22.41], [-0.187, 2.987, 22.604], [3.943, 8.237, 22.9], [2.571, 1.238, 24.36], [7.823, 1.239, 24.361], [2.263, 2.834, 16.517], [0.842, 4.063, 17.276], [-0.193, 6.484, 22.609], [7.817, 4.738, 24.375], [8.909, 4.934, 17.022], [8.19, 7.141, 18.644], [4.933, 5.437, 14.393], [0.623, 3.269, 19.72], [9.19, 4.734, 22.9], [2.567, 4.736, 24.37], [0.132, 1.232, 24.419], [6.49, 1.155, 20.446], [2.53, 6.481, 22.412], [6.112, 4.524, 16.625], [7.78, 6.482, 22.414], [7.259, 6.705, 20.362], [7.79, 2.998, 22.414], [-0.186, 9.982, 22.601], [1.564, 3.778, 14.887], [1.257, 8.653, 19.958], [1.281, 2.986, 23.992], [7.82, 8.235, 24.365], [8.838, 2.63, 18.428], [5.378, 8.242, 24.43], [10.276, 4.813, 15.478], [7.478, 9.914, 20.268], [6.347, 3.192, 18.727], [5.645, 5.857, 19.591], [3.943, 4.738, 22.899], [6.532, 2.99, 23.997], [5.059, 9.986, 22.608], [9.061, 1.369, 20.746], [3.77, 1.244, 20.673], [8.567, 4.702, 20.434], [6.393, 8.351, 20.778], [3.363, 3.03, 18.293], [8.955, 8.231, 20.854], [0.128, 8.235, 24.424], [4.9, 4.582, 18.36], [5.383, 1.238, 24.422], [9.195, 8.233, 22.897], [5.376, 4.738, 24.428], [2.704, 9.961, 20.294], [3.949, 1.24, 22.896], [2.568, 8.235, 24.367], [6.527, 6.487, 24.0], [5.064, 2.99, 22.607], [7.604, 2.762, 20.275], [5.056, 6.49, 22.613], [10.261, 1.254, 19.074], [2.537, 9.985, 22.411], [9.932, 4.608, 18.743], [10.05, 8.064, 19.196], [9.003, 5.517, 14.14], [1.28, 9.982, 23.992], [9.212, 10.044, 18.895], [7.789, 9.985, 22.412], [7.75, 3.049, 16.601], [0.126, 4.734, 24.426], [9.2, 1.234, 22.894], [6.53, 9.987, 23.994], [1.308, 0.958, 20.221], [6.853, 1.255, 16.399], [1.276, 6.482, 23.996], [3.62, 4.461, 20.567], [2.496, 2.797, 20.29], [3.766, 5.942, 17.372], [9.241, 2.989, 15.325], [0.41, 6.234, 19.225], [4.105, 3.184, 15.415], [8.562, 3.419, 12.908], [10.216, 8.35, 17.234], [3.189, 0.877, 15.984], [3.802, 8.406, 20.803], [3.027, 4.04, 13.056], [5.134, 1.052, 18.341], [4.028, 1.552, 12.401], [5.808, 8.729, 14.966], [7.624, 8.782, 16.808], [6.526, 9.745, 18.52], [3.567, 7.275, 15.228], [7.409, 7.152, 13.326], [6.554, 3.2, 14.518], [5.558, 0.805, 14.376], [2.766, 6.612, 19.776]]}, "run_times": ["melt and quench of 2 cells with the learned potential PET-MAD, 64 runs (163 atoms): 2,123 to 6,211 s each on 4 vCPUs (AMD EPYC, Intel Xeon).", "r²SCAN relaxation, 128 runs (163 atoms): 343 to 2,501 s each on 16 vCPUs (AMD EPYC, Intel Xeon).", "HSE06 single point, 4 runs (163 atoms): 776 to 2,224 s each on 16 vCPUs (AMD EPYC, Intel Xeon)."]}